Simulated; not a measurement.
{"material": "amorphous SiO₂/largely crystalline HfO₂ with an oxide layer of 50% Dy and 50% Hg", "family": "dipole layers between amorphous silica and largely crystalline hafnia", "design": {"dopant": "Hg", "codopant": "Dy", "share": 50}, "added_cations_1e14_per_cm2": {"Dy": 3.63, "Hg": 3.63}, "method": "Learned potentials made this structure. NEP89 quenched the two films, and PET-MAD relaxed them, and then, with every mass set to 25 u, melted the middle of the stack at 5000 K, held it at 3200 K for 4.5 ps, cooled it to 1400 K in 9 ps and then to 100 K, and relaxed it. r²SCAN in our DFT code at 500 eV (PAW, Γ point, dipole correction) then relaxed it for up to 12 steps, towards 0.12 eV/Å. Atoms tagged 0 stayed where the potentials put them, and those tagged 2 moved as one body. The undoped stacks' and crystalline oxides' values were calculated beforehand in our DFT code, with the same PAW files. A threshold shift is the vacuum step of a blank, which is the same stack with a layer of HfO₂, less this stack's. The learned potential is poor for open 4f shells, so it melted Y in place of Dy, and only the DFT relaxation tells the two apart. There Dy is trivalent, with its 4f electrons held in the core, so their levels are left out of the gap.", "check_against_measurements": "This method missed its check: for six elements, differences between mean shifts were 0.32 V off, where 0.25 was allowed and predicting no change gives 0.44. That supports a large change's direction, and not its size. The other quantities are unchecked. Measured with Dy alone, in other stacks: about −0.25 V from a 1 nm cap, of which an unknown share reached the interface (Van Elshocht et al., Journal of Vacuum Science and Technology B 27, 209, 2009). No measured shift was compared for Hg.", "limits": "There is no silicon channel, gate metal or fixed charge, and the layer was put at the interface by hand. The potentials have no explicit long-range electrostatics. PET-MAD's energies favour large dipoles more than r²SCAN's do, so it probably exaggerates differences between layers. The slab's free faces can set its gap. The melt's height is fixed by an assumed volume for each oxide, which the added thickness mostly repeats.", "note": "This is one small glass. Its step scatters from glass to glass by 0.6 to 1.2 V, depending on the layer, so only the mean of many is a prediction. A state's shares are as our DFT code divides it among the atoms, and another division would give other shares.", "caution": "Some of these results are doubtful; see the notes after them.", "zero_of_the_shifts": "The blank only adds HfO₂ to HfO₂, which should shift nothing, yet its vacuum step lies 0.26 ± 0.05 V from that of the stack with no layer, for an unknown cause. So the zero of these shifts is unsure by about that much, and those from the blank were mostly more negative than the measured ones.", "r2SCAN": {"vacuum_step_hafnia_less_silica_eV": -1.011, "slab_gap_eV": 2.988, "highest_filled_state_shares": {"Si": 0.0, "O": 0.95, "Hf": 0.05, "Hg": 0.0, "Dy": 0.0}, "lowest_empty_state_shares": {"Si": 0.03, "O": 0.51, "Hf": 0.04, "Hg": 0.4, "Dy": 0.02}, "threshold_shift_V": -0.772, "largest_force_left_eV_per_angstrom": 0.113, "dopants": {"Dy": {"effective_coordination_number": 5.56, "oxygen_bond_angstrom": 2.271, "share_of_its_oxygens_on_Si": 0.55, "share_of_its_oxygens_on_Hf": 0.68}, "Hg": {"effective_coordination_number": 2.46, "oxygen_bond_angstrom": 2.102, "share_of_its_oxygens_on_Si": 0.4, "share_of_its_oxygens_on_Hf": 0.6}}, "Si_O_Si_bridges": 39, "oxygens_on_one_Si": 18, "O_O_bonds": 0}, "structure_from_the_learned_potentials": {"cell_angstrom": [10.5, 10.5, 29.0], "elements": "Si Si Si O O Si O Si O O O O O Si O Si O Si O O O Si O O Si O O O O O Si Si Si O Si Si O Si O O O O Si O Si O O O O O Si Si O O O Si Si O O O Si O O Si O O O O O O O O O O Hf O Hf Hf Hf O O Hf O O O O O O Hf Hf O Hf Hf O O Hf Hf O O Hf Hf Hf O O O Hf O Hf O Hf Hf O O O O O Hf O O Hf O O O O O O O O O O Hf O O O O O Hf O O Hf O O O Hf O O Hg O Hg Dy Dy O Hg O Dy O O O Hg Dy O O", "tags": "011111111000010101011101111100100011001111100111110000000001000010010111211122221121122112212122121221212111221211121122111121211211222121222221111111111111111111", "positions_angstrom": [[6.223, 4.49, 6.429], [6.277, 4.306, 9.501], [8.554, 2.637, 10.463], [2.851, 0.444, 13.279], [7.673, 8.296, 16.087], [9.949, 6.22, 10.474], [0.343, 5.319, 9.444], [8.156, 9.02, 14.704], [8.504, 6.818, 9.921], [4.187, 0.811, 5.778], [7.568, 8.087, 5.88], [6.368, 3.982, 7.957], [7.666, 4.291, 5.681], [6.074, 1.856, 13.56], [9.73, 7.758, 7.361], [3.15, 9.578, 12.449], [4.166, 2.169, 7.972], [6.348, 9.568, 12.16], [9.373, 4.705, 7.615], [8.69, 2.432, 12.018], [2.485, 8.351, 13.363], [2.961, 8.039, 14.949], [4.89, 8.663, 6.233], [10.363, 10.072, 10.894], [9.828, 4.334, 15.836], [5.966, 5.851, 9.683], [6.328, 7.622, 11.313], [6.861, 9.76, 10.606], [3.679, 10.112, 8.072], [10.27, 10.38, 7.089], [7.38, 10.496, 9.27], [9.988, 9.17, 8.103], [6.169, 7.696, 6.689], [6.127, 0.39, 8.254], [6.883, 7.176, 9.783], [4.314, 2.458, 11.064], [9.416, 6.224, 5.332], [9.2, 7.764, 5.826], [9.994, 3.009, 9.875], [2.76, 2.792, 11.17], [0.803, 4.557, 16.514], [9.635, 8.534, 14.103], [0.95, 9.032, 10.39], [8.571, 9.499, 8.78], [10.389, 3.931, 8.628], [9.78, 5.445, 11.913], [7.966, 1.439, 9.609], [7.651, 3.965, 10.238], [2.428, 9.335, 11.013], [7.164, 8.853, 13.42], [9.216, 4.729, 5.985], [3.746, 9.859, 6.452], [6.428, 7.874, 8.312], [5.076, 3.48, 5.823], [2.205, 9.547, 5.911], [0.645, 10.102, 5.756], [0.906, 2.618, 6.086], [0.977, 9.071, 8.723], [0.717, 1.18, 5.284], [5.079, 3.577, 10.251], [3.995, 2.358, 6.352], [5.842, 6.102, 6.391], [2.51, 2.918, 5.96], [4.596, 0.791, 8.735], [4.514, 1.012, 10.327], [0.59, 2.769, 7.706], [10.373, 3.712, 5.409], [0.454, 7.49, 10.952], [10.183, 8.895, 5.06], [7.185, 2.921, 14.043], [4.732, 9.332, 12.338], [4.791, 2.439, 12.646], [9.776, 4.683, 22.117], [4.029, 5.171, 13.634], [9.866, 7.639, 19.719], [4.519, 5.928, 20.296], [1.027, 0.548, 22.41], [6.276, 8.457, 23.507], [2.772, 3.21, 23.51], [6.276, 9.93, 22.118], [2.515, 3.731, 19.136], [9.574, 1.827, 19.664], [6.275, 1.958, 21.925], [1.2, 8.59, 19.862], [4.496, 0.712, 20.312], [4.524, 1.914, 23.882], [1.026, 1.918, 23.883], [7.704, 2.921, 19.514], [2.912, 1.82, 19.687], [9.776, 3.212, 23.51], [2.777, 9.933, 22.124], [8.178, 9.778, 17.566], [6.273, 3.209, 23.509], [10.173, 3.666, 19.147], [1.026, 7.166, 23.883], [9.779, 8.461, 23.512], [2.833, 4.757, 15.103], [2.776, 1.961, 21.924], [4.93, 2.915, 19.016], [4.526, 0.547, 22.409], [4.523, 5.795, 22.403], [6.304, 1.482, 19.632], [6.279, 7.207, 21.92], [4.556, 8.424, 19.476], [8.022, 1.914, 23.881], [9.787, 3.618, 13.168], [9.628, 5.357, 14.574], [1.007, 5.024, 18.556], [8.027, 7.164, 23.876], [1.025, 5.8, 22.407], [2.281, 2.475, 13.056], [1.022, 4.361, 23.936], [8.055, 0.54, 20.31], [2.678, 9.323, 15.859], [1.001, 6.094, 20.312], [4.524, 4.355, 23.931], [4.265, 4.742, 18.572], [9.88, 6.27, 18.304], [9.782, 1.963, 21.926], [2.776, 8.459, 23.51], [9.966, 8.988, 18.072], [6.14, 5.968, 18.254], [1.021, 1.124, 20.15], [7.695, 8.492, 19.088], [8.024, 4.356, 23.932], [8.036, 6.26, 20.345], [9.778, 9.933, 22.123], [8.465, 4.199, 16.704], [5.571, 1.289, 15.021], [6.275, 4.68, 22.118], [2.828, 7.495, 19.879], [6.604, 0.642, 12.634], [4.527, 7.162, 23.876], [2.774, 7.21, 21.923], [9.786, 7.212, 21.924], [6.631, 0.657, 17.798], [8.024, 5.795, 22.405], [2.727, 6.244, 18.302], [2.773, 4.683, 22.121], [8.025, 0.545, 22.41], [4.528, 9.604, 23.934], [8.024, 9.605, 23.935], [1.028, 9.609, 23.94], [6.196, 7.379, 19.845], [2.778, 0.953, 17.851], [1.318, 4.32, 13.461], [10.079, 10.454, 12.996], [9.257, 1.082, 17.82], [1.183, 10.098, 17.884], [8.193, 4.828, 18.745], [7.739, 2.061, 16.009], [9.747, 2.879, 15.071], [5.602, 6.974, 16.476], [4.556, 7.728, 14.906], [3.612, 0.818, 15.774], [2.849, 2.691, 14.997], [0.444, 1.916, 12.97], [4.129, 4.665, 16.598], [5.186, 6.331, 12.479], [0.402, 6.775, 13.455], [2.003, 6.717, 15.144], [8.371, 0.021, 15.363]]}, "structure_after_r2SCAN": {"cell_angstrom": [10.5, 10.5, 29.0], "elements": "Si Si Si O O Si O Si O O O O O Si O Si O Si O O O Si O O Si O O O O O Si Si Si O Si Si O Si O O O O Si O Si O O O O O Si Si O O O Si Si O O O Si O O Si O O O O O O O O O O Hf O Hf Hf Hf O O Hf O O O O O O Hf Hf O Hf Hf O O Hf Hf O O Hf Hf Hf O O O Hf O Hf O Hf Hf O O O O O Hf O O Hf O O O O O O O O O O Hf O O O O O Hf O O Hf O O O Hf O O Hg O Hg Dy Dy O Hg O Dy O O O Hg Dy O O", "tags": "011111111000010101011101111100100011001111100111110000000001000010010111211122221121122112212122121221212111221211121122111121211211222121222221111111111111111111", "positions_angstrom": [[6.223, 4.49, 6.429], [6.327, 4.315, 9.5], [8.573, 2.644, 10.422], [2.759, 0.471, 13.199], [7.548, 8.373, 16.059], [9.914, 6.237, 10.442], [0.324, 5.324, 9.436], [8.062, 9.074, 14.678], [8.478, 6.855, 9.906], [4.187, 0.811, 5.778], [7.568, 8.087, 5.88], [6.368, 3.982, 7.957], [7.666, 4.291, 5.681], [5.971, 1.843, 13.545], [9.73, 7.758, 7.361], [3.087, 9.596, 12.398], [4.166, 2.169, 7.972], [6.283, 9.567, 12.13], [9.373, 4.705, 7.615], [8.597, 2.461, 11.984], [2.371, 8.387, 13.294], [2.826, 8.086, 14.883], [4.89, 8.663, 6.233], [10.349, 10.065, 10.917], [9.705, 4.39, 15.751], [5.963, 5.845, 9.7], [6.268, 7.66, 11.291], [6.862, 9.781, 10.599], [3.679, 10.112, 8.072], [10.27, 10.38, 7.089], [7.387, 10.507, 9.262], [9.988, 9.17, 8.103], [6.169, 7.696, 6.689], [6.127, 0.39, 8.254], [6.856, 7.189, 9.78], [4.301, 2.458, 11.04], [9.416, 6.224, 5.332], [9.2, 7.764, 5.826], [10.045, 2.989, 9.888], [2.759, 2.856, 11.076], [0.673, 4.628, 16.432], [9.547, 8.587, 14.082], [0.929, 9.039, 10.383], [8.571, 9.499, 8.78], [10.389, 3.931, 8.628], [9.715, 5.475, 11.873], [7.976, 1.461, 9.556], [7.761, 4.023, 10.133], [2.421, 9.342, 10.946], [7.079, 8.858, 13.399], [9.216, 4.729, 5.985], [3.746, 9.859, 6.452], [6.428, 7.874, 8.312], [5.076, 3.48, 5.823], [2.205, 9.547, 5.911], [0.645, 10.102, 5.756], [0.906, 2.618, 6.086], [0.977, 9.071, 8.723], [0.717, 1.18, 5.284], [5.222, 3.508, 10.304], [3.995, 2.358, 6.352], [5.842, 6.102, 6.391], [2.51, 2.918, 5.96], [4.596, 0.791, 8.735], [4.483, 1.002, 10.323], [0.59, 2.769, 7.706], [10.373, 3.712, 5.409], [0.422, 7.496, 10.932], [10.183, 8.895, 5.06], [7.051, 2.944, 14.002], [4.665, 9.332, 12.307], [4.675, 2.418, 12.646], [9.595, 4.858, 22.012], [3.922, 5.22, 13.564], [9.695, 7.772, 19.622], [4.346, 6.076, 20.194], [0.846, 0.723, 22.306], [6.095, 8.631, 23.402], [2.591, 3.384, 23.405], [6.095, 10.105, 22.013], [2.338, 3.882, 19.052], [9.399, 1.984, 19.565], [6.094, 2.132, 21.82], [1.034, 8.732, 19.755], [4.318, 0.862, 20.211], [4.343, 2.088, 23.778], [0.844, 2.093, 23.778], [7.53, 3.068, 19.401], [2.741, 1.973, 19.59], [9.594, 3.386, 23.405], [2.596, 10.108, 22.019], [8.004, 9.895, 17.505], [6.091, 3.383, 23.404], [9.992, 3.824, 19.054], [0.845, 7.341, 23.778], [9.598, 8.635, 23.407], [2.716, 4.797, 15.023], [2.595, 2.135, 21.819], [4.739, 3.053, 18.928], [4.344, 0.721, 22.304], [4.342, 5.969, 22.298], [6.127, 1.635, 19.531], [6.098, 7.381, 21.816], [4.388, 8.551, 19.345], [7.84, 2.088, 23.776], [9.73, 3.643, 13.101], [9.527, 5.396, 14.477], [0.831, 5.171, 18.461], [7.845, 7.338, 23.771], [0.844, 5.974, 22.302], [2.23, 2.518, 12.958], [0.84, 4.535, 23.831], [7.879, 0.696, 20.206], [2.531, 9.377, 15.774], [0.818, 6.245, 20.205], [4.343, 4.529, 23.826], [4.08, 4.878, 18.492], [9.713, 6.42, 18.187], [9.6, 2.137, 21.821], [2.595, 8.633, 23.405], [9.798, 9.141, 18.005], [5.984, 6.084, 18.166], [0.846, 1.276, 20.05], [7.525, 8.629, 19.02], [7.843, 4.53, 23.827], [7.864, 6.4, 20.239], [9.597, 10.108, 22.018], [8.335, 4.278, 16.6], [5.465, 1.278, 15.0], [6.094, 4.855, 22.013], [2.655, 7.642, 19.766], [6.508, 0.644, 12.61], [4.346, 7.336, 23.771], [2.593, 7.384, 21.818], [9.605, 7.387, 21.819], [6.476, 0.798, 17.71], [7.843, 5.97, 22.3], [2.555, 6.379, 18.195], [2.591, 4.857, 22.016], [7.844, 0.719, 22.305], [4.347, 9.778, 23.83], [7.843, 9.78, 23.83], [0.847, 9.783, 23.835], [6.022, 7.51, 19.744], [2.61, 1.101, 17.757], [1.251, 4.347, 13.371], [10.087, 10.482, 13.034], [9.101, 1.217, 17.729], [0.995, 10.273, 17.783], [8.026, 4.972, 18.623], [7.625, 2.137, 15.971], [9.656, 2.927, 15.005], [5.439, 7.052, 16.399], [4.423, 7.79, 14.828], [3.483, 0.863, 15.728], [2.753, 2.735, 14.906], [0.387, 1.943, 12.871], [3.987, 4.769, 16.522], [5.094, 6.388, 12.441], [0.294, 6.833, 13.39], [1.88, 6.755, 15.07], [8.267, 0.085, 15.308]]}, "notes_on_the_results": {"known_limit": "Where our DFT code holds a lanthanide's 4f shell in the core, it uses pslibrary's PAW files with an added f projector. That projector was set by agreement with VASP, so a repeat in VASP isn't wholly independent. "}, "run_times": ["melt and quench of 2 cells with the learned potential PET-MAD, 64 runs (162 atoms): 2,277 to 5,205 s each on 4 vCPUs (AMD EPYC, Intel Xeon).", "r²SCAN relaxation in our DFT code, 122 runs (162 atoms): 187 to 1,549 s each on 16 vCPUs (AMD EPYC, Intel Xeon).", "HSE06 single point in our DFT code, 3 runs (162 atoms): 560 to 1,473 s each on 16 vCPUs (AMD EPYC, Intel Xeon)."]}